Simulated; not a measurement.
{"formula": "FeCo", "space_group": "Fd-3m", "property": "Raman spectrum", "method": {"name": "harmonic modes at Γ, from force constants by displacements in r²SCAN", "program": "The DFT code, with our own scripts for the modes and their symmetries", "known_error": "In our tests on 8 metals, half of 23 measured Raman lines were met within 2.1%, but three were 13 to 15% off."}, "notes": ["The lines' areas aren't calculated.", "Scattering by magnons is left out.", "The k-points can move a metal's low modes far: in our tests a denser mesh raised one by half in one metal, and made a large imaginary one real in another.", "The remaining notes are on the crystal's structure and ground state.", "r²SCAN puts the magnetic metals Cr, Fe and Co too low in energy beside many of their compounds, so one that has been made can seem unstable, most of all where that element is among its competing phases.", "r²SCAN can give a metal moments that are too large, or that the real one lacks, and can choose the wrong order."], "caution": "Some of these results are doubtful; see the notes after them.", "structure": {"origin_choice": 2, "cell": {"a": 5.663}, "sites": [["Fe", "8a", 0.125, 0.125, 0.125], ["Co", "8b", 0.375, 0.375, 0.375]], "relaxed_in": "r²SCAN", "starting_structure": "an ordered model of a disordered alloy, made by putting other elements into a structure from the Materials Project or the Crystallography Open Database and relaxing it with the learned potential PET-OMat"}, "values": {"lines_allowed_by_symmetry": 2, "strongest_line_cm-1": null, "strongest_line_percent_of_area": null, "strongest_line_efficiency_1e-9_per_cm_per_sr": null, "total_efficiency_1e-9_per_cm_per_sr": null, "lines": [{"frequency_cm-1": 233, "symmetry": "T2g", "kinetic_energy_and_motion": "Co 99%"}, {"frequency_cm-1": 269, "symmetry": "T2g", "kinetic_energy_and_motion": "Fe 99%"}], "optical_modes_by_where_symmetry_allows_them": {"Raman": "2T2g", "infrared": "T1u"}}, "ground_state": {"method": "r²SCAN", "program": "dft", "energy_above_hull_meV_per_atom": 120, "magnetic_order": "ferromagnetic"}, "notes_on_the_results": {"notes": ["In r²SCAN the crystal has no gap, so any laser would be in resonance.", "A separate calculation of its harmonic spectrum, by frozen waves, found no imaginary mode at its own wavevectors.", "The remaining notes are on the crystal's structure and ground state.", "The crystal lies 120 meV per atom above another structure of this formula, a measured one (COD 9004229) in space group Pm-3m."]}, "run_times": {"this_property": ["r²SCAN finite-difference Γ-point phonons with their ground state (4 atoms, 16×16×16 k-mesh, spin-polarised): 69 s on 16 vCPUs (AMD EPYC)."]}}